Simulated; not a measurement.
{"formula": "Nb2FePtSn2", "space_group": "I-42d", "property": "Seebeck coefficient against doping and temperature", "of": {"carriers": "electrons"}, "method": {"name": "Boltzmann equation at a constant relaxation time, on HSE06's bands with spin–orbit coupling", "program": "The DFT code and BoltzTraP2 26.3.1", "known_error": "In our tests on 16 doped crystals with gaps under 1 eV in r²SCAN, it missed 66 measured coefficients by 20 μV/K in the median, and nine in ten by under 70. Our tests had bands that were fitted to HSE06's levels at fewer k-points."}, "notes": ["In an intermetallic compound of a transition metal, HSE06 can make the gap far too wide.", "Each mass is that of one parabolic band with as many electrons and the same conductivity or Seebeck coefficient. Those are of the electrons alone, and count the undoped crystal's own among them.", "The values without an axis are for grains of all orientations side by side.", "While one sign of carrier conducts, the coefficient depends on how the relaxation time changes with energy, and not on its length. The second set of values has scattering in proportion to the density of states, which in doped crystals missed measurements by more, nearly always falling short, and sometimes had the wrong sign.", "The highest power factor is sought among the dopings of 10¹⁷ to 10²¹ per cm³ that give the coefficient the carriers' own sign, and leave the Fermi level within 0.5 eV of the gap.", "Doping only moves the Fermi level in the static crystal's bands, which is crude at 10²¹ per cm³. Phonon drag and polarons are left out, and whether the crystal can be so doped or so heated isn't calculated.", "The remaining notes are on the crystal's structure and ground state.", "In an intermetallic compound, boride, carbide or silicide of a transition metal, the gap in r²SCAN can be too wide as well as too narrow."], "caution": "Some of these results are doubtful; see the notes after them.", "values": {"net_doping_per_cm3": [1e+18, 1e+19, 1e+20, 1e+21], "seebeck_coefficient_microvolt_per_K": {"300 K": [-458, -264, -98, -37], "600 K": [-554, -357, -175, -73], "900 K": [-565, -431, -244, -110]}, "seebeck_coefficient_with_scattering_by_density_of_states_microvolt_per_K": {"300 K": [-408, -215, -53, 32], "600 K": [-490, -293, -106, 34], "900 K": [-532, -351, -158, 5]}, "seebeck_coefficient_by_axis_microvolt_per_K": {"a": {"300 K": [-461, -266, -100, -42], "600 K": [-560, -363, -181, -81], "900 K": [-553, -439, -253, -118]}, "c": {"300 K": [-453, -258, -94, -21], "600 K": [-543, -346, -162, -51], "900 K": [-595, -413, -223, -86]}}, "conductivity_over_relaxation_time_1e18_per_ohm_m_s": {"300 K": [0.086, 0.85, 7.6, 32], "600 K": [0.069, 0.68, 6.1, 30], "900 K": [0.055, 0.48, 4.4, 26]}, "conductivity_over_relaxation_time_by_axis_1e18_per_ohm_m_s": {"a": {"300 K": [0.083, 0.83, 7.5, 37], "600 K": [0.069, 0.68, 6.2, 34], "900 K": [0.058, 0.5, 4.6, 29]}, "c": {"300 K": [0.09, 0.89, 7.6, 24], "600 K": [0.068, 0.67, 5.8, 23], "900 K": [0.05, 0.44, 4.0, 19]}}, "undoped_seebeck_coefficient_microvolt_per_K": {"600 K": -524, "900 K": -289}, "undoped_seebeck_coefficient_with_scattering_by_density_of_states_microvolt_per_K": {"600 K": -873, "900 K": -565}, "undoped_seebeck_coefficient_by_axis_microvolt_per_K": {"a": {"600 K": -371, "900 K": -184}, "c": {"600 K": -950, "900 K": -633}}, "undoped_conductivity_over_relaxation_time_1e18_per_ohm_m_s": {"600 K": 0.00044, "900 K": 0.023}, "undoped_conductivity_over_relaxation_time_by_axis_1e18_per_ohm_m_s": {"a": {"600 K": 0.00049, "900 K": 0.026}, "c": {"600 K": 0.00035, "900 K": 0.016}}, "undoped_carriers_of_each_sign_per_cm3": {"600 K": 5000000000000000.0, "900 K": 3.4e+17}, "fermi_level_above_the_conduction_band_bottom_eV": {"300 K": [-0.07, -0.01, 0.09, 0.29], "600 K": [-0.21, -0.09, 0.05, 0.26], "900 K": [-0.38, -0.2, -0.01, 0.22]}, "conductivity_mass_in_electron_masses": {"300 K": [0.33, 0.33, 0.37, 0.87], "600 K": [0.41, 0.42, 0.47, 0.94], "900 K": [0.58, 0.59, 0.64, 1.1]}, "seebeck_mass_in_electron_masses": {"300 K": [0.76, 0.76, 0.76, 1.2], "600 K": [0.8, 0.8, 0.83, 1.3], "900 K": [0.95, 0.96, 1.0, 1.3]}, "highest_power_factor_over_relaxation_time_1e10_W_per_m_K2_s": {"300 K": 8.0, "600 K": 19, "900 K": 32}, "doping_at_that_power_factor_per_cm3": {"300 K": 5e+19, "600 K": 1e+20, "900 K": 5e+20}, "seebeck_coefficient_at_that_power_factor_microvolt_per_K": {"300 K": -146, "600 K": -152, "900 K": -144}, "gap_of_these_bands_eV": 1.07}, "structure": {"cell": {"a": 6.118, "c": 12.12}, "sites": [["Nb", "8d", 0.2327, 0.25, 0.125], ["Fe", "4a", 0, 0, 0], ["Pt", "4b", 0, 0, 0.5], ["Sn", "8d", 0.7611, 0.25, 0.125]], "relaxed_in": "r²SCAN", "starting_structure": "a calculated one from the Open Quantum Materials Database"}, "ground_state": {"method": "r²SCAN", "program": "dft", "energy_above_hull_meV_per_atom": 0, "magnetic_order": "none"}, "notes_on_the_results": {"notes": ["HSE06's levels were calculated at every k-point. A rough fit to them, from r²SCAN's bands, served only to choose the first of those k-points.", "The bands have a gap of 1.07 eV, against a gap of 0.68 eV in r²SCAN with spin–orbit coupling.", "Within 0.3 eV of their bottom, the conduction bands have minima at the zone-boundary point k = (0, 0, 1) (one valley, shared by 2 bands), at Γ (one valley), at a point near k = (0, 0, 0.81) (2 valleys, 0.24 eV higher) and at the zone-boundary point k = (0, 0, 1) (one valley, 0.27 eV higher). Here k is in the reciprocal axes of the conventional cell. Valleys with a barrier of under 15 meV between them count as one. Where two bands cross, the interpolation can make the crossing look like a valley.", "The sums count the calculated bands' states within 1.2 eV of the band edges, with BoltzTraP2's limit on the Fermi function's argument (fd._FD_XMAX) set to 60. For the second set, our script finds the mean squared velocity at each energy in bins of 0.005 meV, on up to eight randomly shifted k-meshes.", "BoltzTraP2 interpolated the bands from 138 k-points that symmetry leaves distinct, and misses further points near the edges by about 2 meV. As a check, the sums were repeated with those further points in the interpolation, with other random shifts. That changes the given tables of Seebeck coefficients and conductivities by 4% or less, with a coefficient's size taken as at least 86 μV/K and at most 500.", "The undoped crystal's own electrons and holes change the coefficient by 10 μV/K or more up to 10¹⁸ per cm³ at 900 K, and the second set's often at heavier doping and lower temperature too. Those values hang on the gap, and on giving electrons and holes the same relaxation time.", "The undoped values hang on the gap, and the coefficient above all on the assumption that electrons and holes have the same relaxation time. At 600 K they hold only for a perfect crystal, since a real one's defects can outnumber so few carriers. At 300 K so few carriers cross the gap that they aren't given."]}, "run_times": {"this_property": ["r²SCAN+SOC single point with band energies, 8 runs (12 atoms, 75 k-points): from 14 s (bands at 6 k-points) to 38 s (bands at 51 k-points) on 16 vCPUs (AMD EPYC), summing to 3.5 min.", "Gaussian-process model of a hybrid's correction to the bands, 4 runs: 2 to 4 s each on 4 vCPUs (AMD EPYC), summing to 13 s.", "HSE06+SOC single point with band energies, 4 runs (12 atoms, 16 k-points, light settings): from 3.4 min (bands at 9 k-points) to 3.8 min (bands at 12 k-points) on 16 vCPUs (AMD EPYC), summing to 14 min.", "HSE06+SOC single point with band energies, 3 runs (12 atoms, 16 k-points, light settings): from 23 min (bands at 71 k-points) to 37 min (bands at 70 k-points) on 16 vCPUs (Intel Xeon), summing to 86 min.", "BoltzTraP2, band interpolation and Boltzmann transport, 2 runs (12 atoms, 32 bands): 63 s (178 irreducible k-points) and 67 s (138 irreducible k-points) on 4 vCPUs (Intel Xeon).", "BoltzTraP2, band interpolation and search for valleys (12 atoms, 32 bands, 138 irreducible k-points): 18 s on 4 vCPUs (Intel Xeon).", "Together these used 28 vCPU-hours."]}}